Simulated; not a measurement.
{"formula": "Y4MgRu2Zn", "space_group": "R-3m", "property": "optical response and colour of a metal", "method": {"name": "r²SCAN", "program": "dft", "known_error": "In our tests on 21 metals, its reflectance near 633 nm missed the measured one by 4 percentage points in the median, but by 19 to 28 in copper, TiN and AuAl₂, and in an earlier test by 38 in VN."}, "notes": ["The spectrum is that of independent particles, without local fields or spin–orbit coupling. The free electrons' damping isn't calculated, but taken as 0.1 eV. The transitions between bands are smeared by 0.1 eV, and their lifetimes, which would smooth peaks and dips, are left out.", "A reflectance is a flat surface's at normal incidence, and the colour is that of its mirror reflection in daylight. They and ε are means over polarisations. The film is free-standing and has that mean ε, and the sunlight is AM1.5G. The sphere is far smaller than the wavelength, and a value for a range is a mean over photon energy. The dip is the lowest clear local minimum from 390 to 750 nm, and its place is only rough.", "The lowest plasmon is taken as the first energy at which ε₁ rises through zero with an ε₂ under 2, or under 5 if that zero is sharp. The strongest peak of energy loss can lie far higher. Over 8 eV ε₁ often grazes zero, so the plasmon can be many eV wide, and another zero could have counted. Its energy hasn't been tested against measurement."], "structure": {"cell": {"a": 4.957, "c": 24.353}, "sites": [["Y", "6c", 0, 0, 0.1275], ["Y", "6c", 0, 0, 0.3778], ["Mg", "3a", 0, 0, 0], ["Ru", "6c", 0, 0, 0.2517], ["Zn", "3b", 0, 0, 0.5]], "relaxed_in": "r²SCAN", "starting_structure": "a calculated one from the Alexandria database"}, "values": {"unscreened_plasma_energy_of_free_electrons_eV": 4.07, "least_unscreened_plasma_energy_over_polarisations_eV": 3.95, "polarisation_of_plasmon_and_onset": "none, as they are those of the mean ε", "lowest_plasmon_eV": 12.49, "interband_onset_eV": null, "reflectance_percent": {"450 nm": 45, "550 nm": 49, "633 nm": 43, "650 nm": 44}, "permittivity_at_633_nm": {"ε1": 4.1, "ε2": 14}, "dip_in_reflectance": {"wavelength_nm": 420, "reflectance_percent": 43}, "interband_ε2": {"0.5 eV": 61, "0.75 eV": 38, "1 eV": 18, "1.25 eV": 18, "1.5 eV": 16, "2 eV": 14, "3 eV": 12, "5 eV": 8.5}, "colour_CIELAB": {"L*": 75, "a*": -6, "b*": 2, "C*": 6}, "sunlight_absorbed_by_an_opaque_piece_percent": 46, "daylight_through_a_10_nm_film_percent": 27, "width_of_hyperbolic_range_eV": 0.0, "absorption_of_a_small_sphere_in_water_um2_per_um3": {"400 to 700 nm": 16, "700 to 1350 nm": 8.2}, "mean_interband_ε2_from_800_to_2500_nm": 27}, "ground_state": {"method": "r²SCAN", "program": "dft", "energy_above_hull_meV_per_atom": 61, "magnetic_order": "none"}, "notes_on_the_results": {"notes": ["The free electrons' plasma energy is 4.07 eV (4.1 across c and 3.9 along c). The mean ε₁ first rises through zero at 1.65 eV, but with an ε₂ of 15 that is too damped to count as a plasmon. The lowest zero that is sharp, or has little loss, is the plasmon at 12.49 eV.", "Up to 8 eV, the mean ε₂ of the transitions between bands has a local peak of 17 at 2.3 eV. It is already over 1 at 0.3 eV, the lowest energy that is looked at, so no onset is given. A clear window, in which it stays under 1 just above the plasmon, is looked for only where the plasmon lies under 5 eV.", "The absorption of a small sphere of it in water has no strong, clear peak between 0.5 and 5 eV, but rises to 64 μm² per μm³ by 5 eV. The sphere's plasmon needs ε₁ near −3.5 and a small ε₂.", "From 3.47 eV to 3.61 eV, ε₁ is negative for one polarisation and positive for another. But to count as hyperbolic it has to be larger in size than ε₂ in both, and no such range is 0.05 eV wide. Within that stretch it comes nearest at 3.57 eV, where ε is −0.37 + 12i across c and 0.34 + 12i along c."]}, "run_times": {"this_property": ["r²SCAN single point with independent-particle optics (8 atoms, 392 k-points, 131 bands, k·p interpolation between the k-points): 78 s on 4 vCPUs (AMD EPYC)."]}}